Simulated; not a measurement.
{"formula": "Y2FeNiC", "space_group": "P4/mmm", "property": "optical response and colour of a metal", "method": {"name": "r²SCAN", "program": "dft", "known_error": "In our tests on 21 metals, its reflectance near 633 nm missed the measured one by 4 percentage points in the median, but by 19 to 28 in copper, TiN and AuAl₂, and in an earlier test by 38 in VN."}, "notes": ["The spectrum is that of independent particles, without local fields or spin–orbit coupling. The free electrons' damping isn't calculated, but taken as 0.1 eV. The transitions between bands are smeared by 0.1 eV, and their lifetimes, which would smooth peaks and dips, are left out.", "A reflectance is a flat surface's at normal incidence, and the colour is that of its mirror reflection in daylight. They and ε are means over polarisations. The film is free-standing and has that mean ε, and the sunlight is AM1.5G. The sphere is far smaller than the wavelength, and a value for a range is a mean over photon energy. The dip is the lowest clear local minimum from 390 to 750 nm, and its place is only rough.", "These are the figures of the magnetic order that is given, and can change much with that order. The plasma energy and colour can be far off if the moments are false.", "The lowest plasmon is taken as the first energy at which ε₁ rises through zero with an ε₂ under 2, or under 5 if that zero is sharp. The strongest peak of energy loss can lie far higher.", "The remaining notes are on the crystal's structure and ground state.", "r²SCAN puts the magnetic metals Cr, Fe and Co too low in energy beside many of their compounds, so one that has been made can seem unstable, most of all where that element is among its competing phases.", "r²SCAN can give a metal moments that are too large, or that the real one lacks, and can choose the wrong order."], "structure": {"cell": {"a": 4.91, "c": 3.657}, "sites": [["Y", "2e", 0, 0.5, 0.5], ["Fe", "1a", 0, 0, 0], ["Ni", "1c", 0.5, 0.5, 0], ["C", "1b", 0, 0, 0.5]], "relaxed_in": "r²SCAN", "starting_structure": "a calculated one from the Alexandria database"}, "values": {"unscreened_plasma_energy_of_free_electrons_eV": 3.14, "least_unscreened_plasma_energy_over_polarisations_eV": 2.27, "polarisation_of_plasmon_and_onset": "along c", "lowest_plasmon_eV": 7.97, "interband_onset_eV": null, "reflectance_percent": {"450 nm": 43, "550 nm": 49, "633 nm": 48, "650 nm": 48}, "permittivity_at_633_nm": {"ε1": 2.8, "ε2": 17}, "dip_in_reflectance": {"wavelength_nm": 410, "reflectance_percent": 40}, "interband_ε2": {"0.5 eV": 39, "0.75 eV": 29, "1 eV": 25, "1.25 eV": 22, "1.5 eV": 18, "2 eV": 17, "3 eV": 10, "5 eV": 5.1}, "colour_CIELAB": {"L*": 75, "a*": -2, "b*": 6, "C*": 6}, "sunlight_absorbed_by_an_opaque_piece_percent": 49, "daylight_through_a_10_nm_film_percent": 29, "width_of_hyperbolic_range_eV": 0.0, "absorption_of_a_small_sphere_in_water_um2_per_um3": {"400 to 700 nm": 18, "700 to 1350 nm": 6.7}, "mean_interband_ε2_from_800_to_2500_nm": 26}, "ground_state": {"method": "r²SCAN", "program": "dft", "energy_above_hull_meV_per_atom": 107, "magnetic_order": "antiferromagnetic"}, "notes_on_the_results": {"notes": ["The free electrons' plasma energy is 3.14 eV (2.3 across c and 4.4 along c). The plasmon is given for light polarised along c, where the crystal conducts best. That polarisation's ε₁ first rises through zero at 1.09 eV, but with an ε₂ of 19 that is too damped to count as a plasmon. The lowest zero that is sharp, or has little loss, is the plasmon at 7.97 eV. By axis, the lowest plasmons are: none under 8 eV (a zero at 0.34 eV is too damped) across c and 7.97 eV (a zero at 1.09 eV is too damped) along c.", "For light polarised along c, the ε₂ of the transitions between bands is already over 1 at 0.3 eV, the lowest energy that is looked at, so no onset is given. A clear window, in which it stays under 1 just above the plasmon, is looked for only where the plasmon lies under 5 eV.", "At 633 nm, depending on the polarisation, it reflects 47% across c and 51% along c, a contrast of 4 points.", "The absorption of a small sphere of it in water has no strong, clear peak between 0.5 and 5 eV, but rises to 88 μm² per μm³ by 5 eV. The sphere's plasmon needs ε₁ near −3.5 and a small ε₂.", "From 3.13 eV to 4.14 eV, ε₁ is negative for one polarisation and positive for another, and that is the widest of several such stretches. But to count as hyperbolic it has to be larger in size than ε₂ in both, and no such range is 0.05 eV wide. Within that stretch it comes nearest at 3.26 eV, where ε is 1.6 + 10i across c and −2.3 + 15i along c."]}, "run_times": {"this_property": ["r²SCAN single point with independent-particle optics (10 atoms, 490 k-points, 245-point k-mesh for the optics, 154 bands, k·p interpolation between the k-points, spin-polarised): 2.3 min on 4 vCPUs (AMD EPYC)."]}}